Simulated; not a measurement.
{"formula": "Dy2Be2GeO7", "space_group": "P-42_1m", "property": "orbital make-up of the electronic states", "method": {"name": "r²SCAN, with Löwdin's projections of the states", "program": "our DFT code", "known_error": "In our tests on 61 crystals, our DFT code and VASP agreed within 0.05 eV on a centre and 1 point on a share nine times in ten, but another choice of orbitals often changes a share by 10 to 60% of itself, and typically moves a centre by 0.1 eV, or by 0.3 for an early metal's d and 0.7 for a metal's p."}, "notes": ["Our DFT code projects the states on free atoms' orbitals, made orthogonal by Löwdin's method, and our own script averages over energy, so counts and shares are approximate.", "A shell's centre is the mean energy of the middle 80% of its filled states, over all its element's atoms, and its marks are the means around their 10% and 90% points. Its count includes its share of the bonds, so a formally empty shell has one too.", "What a shell has below the lowest energy that is counted, as in the 2s bands of N, O and F, is left out, so its count can be short.", "Energies are from the valence-band top, and states are counted down to −12 eV, or −17 for Ge 4s. A shell may have gaps between its marks, so its centre is a mean and needn't be a level. Weight in a distant band can pull a mark far out, and the centre too.", "The shares of the highest filled and the lowest empty state are means over any states that are degenerate with them. Those within 0.3 eV can differ, since a flatter band nearby can outweigh that state.", "The d shell of Dy is wide enough to take in part of the neighbours' states, so its weight in the filled states can be too high.", "The remaining notes are on the crystal's structure and ground state.", "Dy is calculated as trivalent, with its 4f electrons held in the core, so their moment and levels are left out. Its PAW file is pslibrary's, regenerated with an added f projector that was set by agreement with VASP.", "The gap in r²SCAN is usually too narrow, but the 4f levels that are left out, above all Pr's and Tb's, can really lie inside a wide gap, and make the real one narrower still."], "caution": "Some of these results are doubtful; see the notes after them.", "structure": {"cell": {"a": 7.382, "c": 4.777}, "sites": [["Dy", "4e", 0.1582, 0.6582, 0.4945], ["Be", "4e", 0.3648, 0.8648, 0.0479], ["Ge", "2a", 0, 0, 0], ["O", "2c", 0, 0.5, 0.8145], ["O", "4e", 0.3578, 0.8578, 0.7177], ["O", "8f", 0.0811, 0.1712, 0.7832]], "relaxed_in": "r²SCAN", "starting_structure": "a measured one from the Crystallography Open Database"}, "values": {"filled_shells": {"Dy 5d": {"electrons_per_atom": 1.1, "centre_eV": -2.25, "lower_mark_eV": -4.7, "upper_mark_eV": -0.5}, "Ge 4s": {"electrons_per_atom": 0.5, "centre_eV": -7.13, "lower_mark_eV": -7.5, "upper_mark_eV": -5.1}, "Ge 4p": {"electrons_per_atom": 1.0, "centre_eV": -4.29, "lower_mark_eV": -5.3, "upper_mark_eV": -2.4}, "O 2p": {"electrons_per_atom": 5.0, "centre_eV": -2.09, "lower_mark_eV": -4.8, "upper_mark_eV": -0.3}}, "shares_within_0.3_eV_of_the_valence_band_top_percent": {"O 2p": 94, "Dy 5d": 3, "the rest": 3}, "shares_within_0.3_eV_of_the_conduction_band_bottom_percent": {"Dy 5d": 20, "O 2p": 11, "Ge 4s": 6, "the rest": 63}, "shares_of_the_highest_filled_state_percent": {"O 2p": 96, "Dy 5d": 2, "the rest": 3}, "shares_of_the_lowest_empty_state_percent": {"Dy 5d": 17, "O 2p": 8, "Ge 4s": 7, "the rest": 68}}, "ground_state": {"method": "r²SCAN", "program": "our DFT code", "energy_above_hull_meV_per_atom": 0, "magnetic_order_without_4f_moments": "none"}, "notes_on_the_results": {"notes": ["The rest of the states lies in shells that aren't named, such as most elements' outer s, or in no orbital, as between the atoms. At the conduction-band bottom it is so large that the named shells are a poor description. Most metals' empty p shells aren't projected on, so their neighbours' counts and shares take in part of that weight."]}, "run_times": {"this_property": ["Our DFT code, r²SCAN single point with density of states (24 atoms, 96 k-points, 768-point k-mesh for the density of states): 44 s on 16 vCPUs (AMD EPYC)."]}}